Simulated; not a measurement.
{"formula": "Ca2SnSb4", "space_group": "P-4m2", "property": "Mössbauer parameters", "of": {"nucleus": "119Sn"}, "method": {"name": "r²SCAN+rVV10", "program": "dft", "known_error": "In our tests its isomer shifts missed 27 measured ones by 0.12 mm/s on average, and its splittings were typically a quarter off, and too large for tin(II)."}, "notes": ["The parameters are for atoms at rest. Velocities are for the γ ray of 23.87 keV. The splitting has the sign of eQVzz, for the excited level's tabulated quadrupole moment Q of −132 mb (Stone, IAEA, INDC(NDS)-0833, 2021).", "The isomer shift is against CaSnO₃ or SnO₂, from the density at the nucleus by a straight line that is fitted to the measured shifts of 27 sites. How well it ranks similar crystals hasn't been tested.", "Spin–orbit coupling is left out, which can move the gradients at and beside Sn and Sb. In our tests it moved some heavy elements' by next to nothing, and Bi's in Bi₂Se₃ by over half."], "structure": {"cell": {"a": 4.324, "c": 11.179}, "sites": [["Ca", "2g", 0, 0.5, 0.2752], ["Sn", "1a", 0, 0, 0], ["Sb", "1c", 0.5, 0.5, 0.5], ["Sb", "1d", 0, 0, 0.5], ["Sb", "2g", 0, 0.5, 0.8317]], "relaxed_in": "r²SCAN+rVV10", "starting_structure": "a calculated one from the Alexandria database"}, "values": {"sites": {"Sn": {"isomer_shift_mm_per_s": 2.04, "quadrupole_splitting_mm_per_s": -0.05, "Vzz_1e21_V_per_m2": 0.6, "asymmetry": 0, "Vzz_axis": "along c"}}}, "ground_state": {"method": "r²SCAN+rVV10", "program": "dft", "energy_above_hull_meV_per_atom": 53, "magnetic_order": "none"}, "notes_on_the_results": {"notes": ["By Löwdin's projections, Sn's valence shell holds 1.42 s and 2.46 p electrons, of which the p orbital along the axis of Vzz holds 0.81 electrons, and the two across it 0.83 each on average. These counts move charge from anions to cations, so they compare only between sites with like neighbours, and to about 0.03 electron. In our tests an imbalance of under 0.2 electron followed the gradient poorly. In a few test crystals an s electron was worth about +3.6 mm/s of shift, and a p electron −0.4."]}, "run_times": {"this_property": ["r²SCAN+rVV10 single point with electric field gradients, 2 runs (7 atoms): 13 s (968 k-points) and 21 s (1,960 k-points) on 16 vCPUs (AMD EPYC).", "r²SCAN+rVV10 single point (7 atoms, 384 k-points): 42 s on 4 vCPUs (Intel Xeon).", "Together these used 12 vCPU-minutes."]}}